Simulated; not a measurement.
{"film": "organosilicate glass (SiCOH) with two methyl groups to three Si", "guest": "W", "charge": "+1", "method": "Plane-wave PAW DFT in our DFT code, at Γ, in fixed periodic cells with one added atom of the guest. Many starts were proposed by a learned potential, and r²SCAN found every structure here, with a cutoff of 330 eV, coarse grids and a held total spin. Energies are single points at those structures, with a free spin and the program's search for lower electronic states, in r²SCAN, r²SCAN+rVV10 and PBEsol at 570 eV, and in HSE06 and DD-PBE0 at 510 eV. (The cutoffs are smooth, and the program's warnings quote their upper ends, 10% higher.) Another method may prefer another site, spin or path than r²SCAN's. DD-PBE0 is PBE0 with 1/ε∞ of exact exchange, here 0.48. A full shell with a wide gap was tested for a magnetic state only in r²SCAN. There is no spin–orbit coupling, and no thermal or zero-point term. A cell's highest filled and lowest empty Kohn–Sham levels are given where they lie at the guest, shifted for its images, which can put them outside the gap.", "cells": "The film is modelled by 5 periodic cells, with no surface, which were chosen from 12 for a low energy and a wide gap. Each was built from chosen groups, with no dangling bond, by Wooten, Winer and Weaire's bond switching on our own rough springs, at a chosen 1.45 g/cm³, so its chemistry is assumed, and a deposited film has more defects. The learned potential PET-MAD-S 1.6 then relaxed each, with or without a brief anneal, and kept whichever of 50 or more local disturbances lowered it, and r²SCAN+rVV10 relaxed it to zero stress. This record uses 4 of them.", "check_against_measurements": "This film and charge haven't been checked. In the method's main check, which it missed, singly charged ions' barriers in SiO₂ and As₂Se₃ were about a quarter too low. Six looser comparisons were from 56% too low to 31% too high, and four disputed or doubtful measurements were missed by factors of 2 to 9.", "known_errors": "Cells' barriers scatter by a median 21% of their mean. A missed chain leaves a barrier too high, and a missed site too low. Searched twice as hard from another seed, 11 barriers under 2.8 eV moved by a mean of 7% (37% at worst). Higher ones are usually too high: 11 moved by a mean of 12% (39% at worst), mostly downwards. The RPA, at r²SCAN's structures, differed from 113 full shells' barriers by a mean of 4%, and VASP's r²SCAN from 14 barriers by 1%. In cells four times as large, 9 barriers at charge +1 moved by a mean of 1.4%, and 3 other saddles weren't found again. Real films have rarer and deeper traps, and other defects, than a few small cells do.", "film_alone": {"atoms_in_a_cell": {"Si": 27, "C": 18, "O": 45, "H": 54}, "density_g_per_cm3": 1.6, "r²SCAN_permittivity_at_Γ_as_a_median_of_three_cells": {"static": 3.08, "optical": 2.09}, "gap_at_Γ_eV": {"r²SCAN": 6.3, "r²SCAN+rVV10": 6.16, "PBEsol": 5.66, "HSE06": 7.13, "DD-PBE0": 9.95}}, "definitions": "A cell's barrier is the highest top on the lowest chain of hops found that takes the guest from its lowest site to a site at least 10 Å away, and counts from the lowest site. The search, in r²SCAN, pulled the guest from the low sites in many directions, ran elastic bands between some of them, converged the saddles that mattered, and relaxed to both sides of each. The other methods were run only at the first site and r²SCAN's one or two highest tops, so they can miss their own highest. It's that atom's own barrier, with no field and no other defect. The charge is the whole cell's, and the barrier has no correction for its images. The film's strain energy is that of its atoms as they stand, with the guest taken away, over the untouched film. Its lasting change compares the last site with the first, each emptied and relaxed. Two of the film's atoms count as bonded up to 0.33 Å over their covalent radii's sum, unless both are Si, Ge, B or P and they share two or more N, O or C neighbours. A bond is listed as broken or made only if their distance also changes by over 0.5 Å, and a metal's contacts with metals, Si or Ge aren't listed.", "this_charge's_mean_energy_over_the_stablest_at_mid-gap_eV": {"r²SCAN": 0.55, "HSE06": 0.21}, "mean_barrier_eV": {"r²SCAN": 2.69, "r²SCAN+rVV10": 2.7, "PBEsol": 2.63, "HSE06": 2.71, "DD-PBE0": 2.77}, "methods_spread_percent_of_r²SCAN's": 5, "methods_agree_on_the_cells'_order": false, "rates": {"about": "log₁₀ of the rate a second of such a move, from each method's mean barrier, with an assumed prefactor of 10¹³ a second, no field, and the film and the charge unchanged. An error of 0.2 eV is 1.5 powers of ten at 400 °C.", "100 °C": {"r²SCAN": -23.3, "r²SCAN+rVV10": -23.5, "PBEsol": -22.5, "HSE06": -23.6, "DD-PBE0": -24.4, "r²SCAN's_slowest_and_fastest_cells": [-41.4, -11.9]}, "400 °C": {"r²SCAN": -7.1, "r²SCAN+rVV10": -7.2, "PBEsol": -6.7, "HSE06": -7.3, "DD-PBE0": -7.7, "r²SCAN's_slowest_and_fastest_cells": [-17.2, -0.8]}}, "by_cell": {"cell 1": {"search": "629 pulls (52 of them drawing together atoms of the film that had lost a bond) and 21 bands met 407 sites and 30 converged saddles, in 30,750 force calls, of which the last 4,434 gained little or nothing.", "barrier_eV": {"r²SCAN": 1.85, "r²SCAN+rVV10": 1.92, "PBEsol": 1.73, "HSE06": 1.94, "DD-PBE0": 2.28}, "r²SCAN": {"lowest_site": {"film's_bonds_changed": {"broken": {"C–H": 1}}, "neighbours_Å": "H 1.67, C 2.13, O 2.21, O 2.24, O 2.52, O 2.86", "guest's_Bader_charge_e": 1.52, "cell's_moment_μB": 3.0, "guest's_Hirshfeld_moment_μB": 2.55, "highest_filled_level": {"over_the_film's_valence_edge_eV": 1.97, "share_on_the_guest": 0.7}, "lowest_empty_level": {"over_the_film's_valence_edge_eV": 4.31, "share_on_the_guest": 0.62}, "film's_strain_energy_eV": 6.01, "atoms_within_3.6_Å_of_the_guest_xyz": "H -1.47 0.72 0.35; C 1.38 1.33 0.91; O -0.30 -1.51 1.58; O -0.18 1.29 -1.82; O -1.49 -0.86 -1.84; H 2.34 1.20 0.37; H 1.59 1.07 1.95; O 1.94 -2.03 0.55; Si -1.64 0.68 -2.36; Si 0.82 -2.77 1.47; Si -1.80 -1.52 2.36; Si 1.05 3.14 0.80; O -2.90 -1.55 1.19; Si 0.49 2.80 -2.11"}, "highest_top": {"distance_from_the_lowest_site_Å": 4.5, "film's_bonds_changed_since_then": "none", "neighbours_Å": "H 1.68, C 2.20, O 2.20, H 2.25, H 2.30, H 2.32", "guest's_Bader_charge_e": 1.38, "cell's_moment_μB": 3.0, "guest's_Hirshfeld_moment_μB": 2.57, "highest_filled_level": {"over_the_film's_valence_edge_eV": 0.94, "share_on_the_guest": 0.66}, "lowest_empty_level": {"over_the_film's_valence_edge_eV": 3.22, "share_on_the_guest": 0.47}, "film's_strain_energy_eV": 5.83, "atoms_within_3.6_Å_of_the_guest_xyz": "H -0.19 -0.27 -1.64; C -2.09 -0.69 0.11; O -1.31 1.76 -0.16; H -0.30 0.21 2.22; H 0.79 1.53 1.52; H 0.04 -2.26 0.48; C 0.60 0.85 2.38; H -0.32 -2.28 -1.31; H -2.28 -1.12 1.10; H -2.30 -1.45 -0.65; C 0.25 -2.74 -0.50; Si -2.82 0.93 -0.25; H 1.31 -2.70 -0.73; H 1.72 2.56 -0.56; Si -0.67 2.99 -1.12; H 0.30 1.55 3.17; C 1.00 3.38 -0.47; Si 2.12 -0.11 2.87"}, "hops": [{"top_eV": 1.85, "top_is": "the highest point of a pull or a band, as no saddle converged", "neighbours_at_the_top_Å": "H 1.68, C 2.20, O 2.20, H 2.25, H 2.30, H 2.32", "next_site_eV": 1.01, "neighbours_there_Å": "H 1.67, C 2.10, H 2.10, O 2.19, H 2.33", "guest_moves_Å": 3.6, "film's_largest_move_Å": 5.8, "lesser_sites_passed": 4}, {"top_eV": 1.52, "neighbours_at_the_top_Å": "H 1.69, H 1.99, C 2.10, H 2.26, O 2.51, O 2.59", "next_site_eV": 0.21, "neighbours_there_Å": "H 1.69, C 2.13, O 2.20, O 2.22, O 2.55, O 2.56", "guest_moves_Å": 2.4, "film's_largest_move_Å": 3.7, "lesser_sites_passed": 1}, {"top_eV": 1.77, "neighbours_at_the_top_Å": "H 1.67, H 1.68, C 2.05, O 2.10, C 2.57", "next_site_eV": 0.44, "neighbours_there_Å": "H 1.67, H 2.02, O 2.12, C 2.15, O 2.43, H 2.44", "guest_moves_Å": 1.7, "film's_largest_move_Å": 3.6, "lesser_sites_passed": 7}, {"top_eV": 1.76, "neighbours_at_the_top_Å": "H 1.68, H 1.93, C 2.04", "next_site_eV": 0.33, "neighbours_there_Å": "H 1.68, O 2.14, C 2.15, O 2.19, O 2.42", "guest_moves_Å": 3.4, "film's_largest_move_Å": 2.0, "lesser_sites_passed": 3}, {"top_eV": 1.46, "neighbours_at_the_top_Å": "H 1.67, C 2.11, O 2.11, H 2.16, H 2.22, H 2.36", "next_site_eV": 0.89, "neighbours_there_Å": "H 1.70, H 1.99, C 2.12, O 2.16, H 2.25, O 2.42", "guest_moves_Å": 2.4, "film's_largest_move_Å": 4.6}, {"top_eV": 1.66, "neighbours_at_the_top_Å": "H 1.74, H 1.75, C 2.12, O 2.33, O 2.34, O 2.38", "next_site_eV": 1.2, "neighbours_there_Å": "H 1.69, C 2.13, O 2.18, O 2.30, O 2.45, O 2.70", "guest_moves_Å": 4.2, "film's_largest_move_Å": 3.8, "lesser_sites_passed": 9}], "film's_bonds_changed_at_the_end": {"broken": {"C–H": 2}, "made": {"C–H": 2}}, "lasting_change_in_the_film_eV": 0.14}}, "cell 2": {"search": "549 pulls (161 of them drawing together atoms of the film that had lost a bond) and 12 bands met 449 sites and 19 converged saddles, in 32,419 force calls, of which the last 2,924 gained little or nothing.", "barrier_eV": {"r²SCAN": 2.57, "r²SCAN+rVV10": 2.59, "PBEsol": 2.36, "HSE06": 2.39, "DD-PBE0": 2.25}, "r²SCAN": {"lowest_site": {"film's_bonds_changed": {"broken": {"C–H": 2}}, "neighbours_Å": "H 1.68, H 1.69, C 1.82, O 2.14, O 2.45", "guest's_Bader_charge_e": 1.8, "cell's_moment_μB": 1.0, "guest's_Hirshfeld_moment_μB": 0.94, "highest_filled_level": {"over_the_film's_valence_edge_eV": 1.14, "share_on_the_guest": 0.64}, "lowest_empty_level": {"over_the_film's_valence_edge_eV": 3.48, "share_on_the_guest": 0.62}, "film's_strain_energy_eV": 9.84, "atoms_within_3.6_Å_of_the_guest_xyz": "H 1.47 -0.66 -0.48; H -0.39 -1.61 0.30; C 0.63 0.61 1.60; H 0.31 -0.40 1.99; O -0.03 0.95 -1.92; O -2.42 0.25 0.28; O -2.00 -0.65 -2.08; O 1.75 2.31 -0.70; Si -1.13 0.32 -3.04; Si 0.93 2.37 -2.09; Si -3.15 -0.69 -0.90; Si 1.28 2.01 2.60; O -1.04 3.40 0.30; Si -3.04 0.75 1.78; H 0.26 -2.39 2.68"}, "highest_top": {"distance_from_the_lowest_site_Å": 9.2, "film's_bonds_changed_since_then": {"broken": {"C–H": 1}, "made": {"C–H": 2}}, "neighbours_Å": "H 1.67, H 1.81, O 2.14, C 2.14, H 2.46", "guest's_Bader_charge_e": 1.41, "cell's_moment_μB": 1.0, "guest's_Hirshfeld_moment_μB": 0.88, "highest_filled_level": {"over_the_film's_valence_edge_eV": 1.4, "share_on_the_guest": 0.55}, "lowest_empty_level": {"over_the_film's_valence_edge_eV": 2.82, "share_on_the_guest": 0.56}, "film's_strain_energy_eV": 6.62, "atoms_within_3.6_Å_of_the_guest_xyz": "H -0.94 -1.34 -0.31; H 1.02 -0.85 -1.23; O 0.15 1.80 -1.15; C -1.95 0.85 -0.22; C 1.94 -0.02 -1.34; H -0.44 -1.52 1.89; H 2.58 0.07 -0.45; H -2.39 0.79 0.79; H 1.13 -2.11 1.18; C 0.63 -1.69 2.06; H -2.60 0.31 -0.90; H 1.16 -0.81 2.43; Si -1.38 2.48 -0.80; Si 1.48 1.59 -2.14; H 2.45 -0.70 -2.03"}, "hops": [{"top_eV": 1.82, "top_is": "the highest point of a pull or a band, as no saddle converged", "neighbours_at_the_top_Å": "H 1.67, O 2.21, C 2.24, H 2.24, O 2.29", "next_site_eV": 0.38, "neighbours_there_Å": "H 1.66, H 1.67, C 2.06, C 2.13, O 2.24, O 2.31", "guest_moves_Å": 4.6, "film's_largest_move_Å": 4.8, "lesser_sites_passed": 5}, {"top_eV": 1.56, "top_is": "the highest point of a pull or a band, as no saddle converged", "neighbours_at_the_top_Å": "H 1.69, O 2.02, C 2.12, H 2.44", "next_site_eV": 1.11, "neighbours_there_Å": "H 1.68, H 2.04, C 2.08, O 2.11, H 2.33", "guest_moves_Å": 3.2, "film's_largest_move_Å": 3.7, "lesser_sites_passed": 2}, {"top_eV": 2.09, "top_is": "the highest point of a pull or a band, as no saddle converged", "neighbours_at_the_top_Å": "H 1.70, H 1.92, C 2.01, H 2.19", "next_site_eV": 0.54, "neighbours_there_Å": "H 1.67, H 1.68, C 2.00, H 2.06, C 2.08, O 2.18", "guest_moves_Å": 0.5, "film's_largest_move_Å": 2.8}, {"top_eV": 2.57, "neighbours_at_the_top_Å": "H 1.67, H 1.81, O 2.14, C 2.14, H 2.46", "next_site_eV": 1.68, "neighbours_there_Å": "H 1.64, H 1.66, C 2.14, O 2.17, C 2.19", "guest_moves_Å": 2.9, "film's_largest_move_Å": 3.0, "lesser_sites_passed": 4}, {"top_eV": 2.49, "neighbours_at_the_top_Å": "H 1.67, H 1.85, C 2.11, O 2.12, H 2.49", "next_site_eV": 0.99, "neighbours_there_Å": "H 1.68, C 2.09, O 2.12, H 2.46, H 2.48", "guest_moves_Å": 0.3, "film's_largest_move_Å": 2.9, "lesser_sites_passed": 1}, {"top_eV": 1.42, "neighbours_at_the_top_Å": "H 1.68, O 2.05, C 2.10, O 2.81", "next_site_eV": 0.57, "neighbours_there_Å": "H 1.69, C 2.08, O 2.09, O 2.40", "guest_moves_Å": 2.7, "film's_largest_move_Å": 4.5}], "film's_bonds_changed_at_the_end": {"broken": {"C–H": 1}, "made": {"C–H": 2}}, "lasting_change_in_the_film_eV": 0.0}}, "cell 3": {"search": "762 pulls (263 of them drawing together atoms of the film that had lost a bond) and 13 bands met 681 sites and 12 converged saddles, in 48,069 force calls, of which the last 14,736 gained little or nothing.", "barrier_eV": {"r²SCAN": 4.03, "r²SCAN+rVV10": 4.01, "PBEsol": 4.29, "HSE06": 4.12, "DD-PBE0": 4.09}, "r²SCAN": {"lowest_site": {"film's_bonds_changed": {"broken": {"C–H": 2}}, "neighbours_Å": "H 1.67, H 1.67, C 2.04, C 2.09, O 2.16, O 2.46", "guest's_Bader_charge_e": 1.87, "cell's_moment_μB": 1.0, "guest's_Hirshfeld_moment_μB": 0.85, "highest_filled_level": {"over_the_film's_valence_edge_eV": 1.1, "share_on_the_guest": 0.61}, "lowest_empty_level": {"over_the_film's_valence_edge_eV": 2.96, "share_on_the_guest": 0.58}, "film's_strain_energy_eV": 9.52, "atoms_within_3.6_Å_of_the_guest_xyz": "H -1.28 0.79 -0.72; H 0.12 0.81 -1.45; C 0.37 1.57 1.25; C -1.69 -1.04 0.63; O 1.74 -0.90 -0.90; H 1.45 1.70 1.03; O 1.35 -1.43 1.49; H -1.93 -1.69 -0.22; H -1.36 -1.69 1.46; H -0.14 2.48 0.89; Si 2.09 -2.12 0.20; O -0.88 -1.68 -2.62; Si 0.28 1.47 3.10; Si 2.49 -0.54 -2.40; Si -3.32 -0.27 1.08"}, "highest_top": {"distance_from_the_lowest_site_Å": 3.2, "film's_bonds_changed_since_then": {"broken": {"C–H": 2}, "made": {"C–H": 2}}, "neighbours_Å": "H 1.68, H 1.74, C 1.94, H 2.03, O 2.22, O 2.33", "guest's_Bader_charge_e": 1.46, "cell's_moment_μB": 1.0, "guest's_Hirshfeld_moment_μB": 1.51, "highest_filled_level": {"over_the_film's_valence_edge_eV": 1.49, "share_on_the_guest": 0.48}, "lowest_empty_level": {"over_the_film's_valence_edge_eV": 3.26, "share_on_the_guest": 0.24}, "film's_strain_energy_eV": 8.5, "atoms_within_3.6_Å_of_the_guest_xyz": "H -1.52 0.63 -0.36; H -0.91 -1.29 0.73; C -0.68 -0.07 1.82; H -0.43 1.14 1.63; O 1.05 -1.43 -1.34; H 0.28 -0.49 2.22; O 2.27 0.46 -0.31; Si 2.56 -0.77 -1.40; C -0.43 0.18 -3.33; Si 0.52 -3.05 -1.47; H -0.48 -0.89 -3.34; O 0.42 -3.54 0.04; H 0.57 0.56 -3.50"}, "hops": [{"top_eV": 2.12, "top_is": "the highest point of a pull or a band, as no saddle converged", "neighbours_at_the_top_Å": "H 1.70, C 2.06, O 2.12, O 2.14, O 2.60", "next_site_eV": 0.41, "neighbours_there_Å": "H 1.68, C 2.13, O 2.19, O 2.24, O 2.38, O 2.70", "guest_moves_Å": 3.6, "film's_largest_move_Å": 5.2, "lesser_sites_passed": 1}, {"top_eV": 4.03, "top_is": "the highest point of a pull or a band, as no saddle converged", "neighbours_at_the_top_Å": "H 1.68, H 1.74, C 1.94, H 2.03, O 2.22, O 2.33", "next_site_eV": 0.31, "neighbours_there_Å": "H 1.69, H 1.70, C 1.81, H 1.97, O 2.12, O 2.29", "guest_moves_Å": 5.3, "film's_largest_move_Å": 4.2, "lesser_sites_passed": 14}, {"top_eV": 3.32, "top_is": "the highest point of a pull or a band, as no saddle converged", "neighbours_at_the_top_Å": "H 2.04, H 2.13, O 2.16, O 2.21, H 2.23, H 2.25", "next_site_eV": 1.0, "neighbours_there_Å": "H 1.68, H 1.69, C 2.03, C 2.06, O 2.25", "guest_moves_Å": 1.3, "film's_largest_move_Å": 4.2, "lesser_sites_passed": 3}, {"top_eV": 2.7, "top_is": "the highest point of a pull or a band, as no saddle converged", "neighbours_at_the_top_Å": "H 1.70, H 1.84, C 2.07, O 2.28, O 2.33", "next_site_eV": 0.16, "neighbours_there_Å": "H 1.67, H 1.67, C 2.06, C 2.08, O 2.13, O 2.39", "guest_moves_Å": 1.2, "film's_largest_move_Å": 3.9, "lesser_sites_passed": 2}, {"top_eV": 3.28, "top_is": "the highest point of a pull or a band, as no saddle converged", "neighbours_at_the_top_Å": "H 1.64, H 1.71, C 2.05, O 2.28, H 2.48, C 2.60, O 2.71", "next_site_eV": 0.76, "neighbours_there_Å": "H 1.67, H 1.69, C 2.01, H 2.06, C 2.19, O 2.19, O 2.37, O 2.41", "guest_moves_Å": 1.0, "film's_largest_move_Å": 2.5}, {"top_eV": 3.92, "top_is": "the highest point of a pull or a band, as no saddle converged", "neighbours_at_the_top_Å": "H 1.67, H 1.68, C 2.06, O 2.06, O 2.47", "next_site_eV": 2.9, "neighbours_there_Å": "H 1.69, H 1.69, C 2.04, O 2.08, O 2.49", "guest_moves_Å": 2.6, "film's_largest_move_Å": 3.7, "lesser_sites_passed": 1}], "film's_bonds_changed_at_the_end": {"broken": {"C–H": 2}, "made": {"C–H": 2}}, "lasting_change_in_the_film_eV": 0.86}}, "cell 4": {"search": "773 pulls (34 of them drawing together atoms of the film that had lost a bond) and 15 bands met 501 sites and 36 converged saddles, in 39,468 force calls, of which the last 7,747 gained little or nothing.", "barrier_eV": {"r²SCAN": 2.33, "r²SCAN+rVV10": 2.29, "PBEsol": 2.15, "HSE06": 2.38, "DD-PBE0": 2.44}, "r²SCAN": {"lowest_site": {"film's_bonds_changed": {"broken": {"C–H": 1}}, "neighbours_Å": "H 1.69, C 2.13, O 2.17, O 2.28, O 2.67", "guest's_Bader_charge_e": 1.5, "cell's_moment_μB": 3.0, "guest's_Hirshfeld_moment_μB": 2.62, "highest_filled_level": {"over_the_film's_valence_edge_eV": 1.55, "share_on_the_guest": 0.73}, "lowest_empty_level": {"over_the_film's_valence_edge_eV": 4.18, "share_on_the_guest": 0.66}, "film's_strain_energy_eV": 5.83, "atoms_within_3.6_Å_of_the_guest_xyz": "H -1.29 0.11 -1.08; C -0.62 -1.46 1.42; O -0.41 1.91 0.94; O 0.51 -1.80 -1.30; H -1.26 -2.17 0.89; O 1.65 0.86 1.92; H -1.22 -1.00 2.21; Si 0.91 2.33 1.92; O 1.91 -2.48 0.82; Si 0.86 -2.33 2.09; H -3.06 0.61 1.06; Si -1.91 2.72 0.71; Si 1.65 -2.91 -0.70; H -1.24 0.88 -3.13; Si -0.24 -2.14 -2.78"}, "highest_top": {"distance_from_the_lowest_site_Å": 5.4, "film's_bonds_changed_since_then": {"made": {"C–H": 1}}, "neighbours_Å": "H 1.79, O 2.10, O 2.21", "guest's_Bader_charge_e": 0.95, "cell's_moment_μB": 3.0, "guest's_Hirshfeld_moment_μB": 2.56, "highest_filled_level": {"over_the_film's_valence_edge_eV": 2.64, "share_on_the_guest": 0.53}, "lowest_empty_level": {"over_the_film's_valence_edge_eV": 3.83, "share_on_the_guest": 0.62}, "film's_strain_energy_eV": 1.59, "atoms_within_3.6_Å_of_the_guest_xyz": "H -0.35 1.59 -0.74; O 1.25 -1.58 -0.59; O -0.27 1.11 1.89; C -1.61 1.61 -0.84; H -2.05 0.89 -1.53; H -2.20 1.69 0.07; H 0.78 0.58 -2.78; O 2.07 1.85 1.07; H -2.59 -0.91 1.24; O 2.85 0.47 -1.03; Si 0.90 2.30 2.06; Si 2.80 -1.14 -1.22; Si 0.53 -3.13 -0.76; Si -1.71 0.85 2.76; C -2.39 -0.79 2.31; H -1.70 -1.58 2.61; H -1.65 -2.58 -1.70; Si 2.96 1.91 -0.29; O -0.10 -3.53 0.66"}, "hops": [{"top_eV": 2.05, "neighbours_at_the_top_Å": "H 1.90, O 2.20, O 2.23, O 2.81", "next_site_eV": 0.96, "neighbours_there_Å": "O 2.20, O 2.23", "guest_moves_Å": 2.3, "film's_largest_move_Å": 2.4, "lesser_sites_passed": 3}, {"top_eV": 1.46, "neighbours_at_the_top_Å": "O 2.19, O 2.57, O 2.62", "next_site_eV": 0.99, "neighbours_there_Å": "O 2.10, O 2.15, O 2.75", "guest_moves_Å": 3.0, "film's_largest_move_Å": 0.6, "lesser_sites_passed": 2}, {"top_eV": 2.33, "neighbours_at_the_top_Å": "H 1.79, O 2.10, O 2.21", "next_site_eV": 0.49, "neighbours_there_Å": "H 1.68, C 2.09, O 2.26, O 2.28, O 2.56", "guest_moves_Å": 2.3, "film's_largest_move_Å": 2.0, "lesser_sites_passed": 2}, {"top_eV": 1.13, "neighbours_at_the_top_Å": "H 1.68, O 2.09, C 2.15, O 2.31", "next_site_eV": 0.34, "neighbours_there_Å": "H 1.69, C 2.15, O 2.16, O 2.16, O 2.45, O 2.46", "guest_moves_Å": 2.8, "film's_largest_move_Å": 3.0, "lesser_sites_passed": 2}, {"top_eV": 2.04, "neighbours_at_the_top_Å": "H 1.69, C 2.09, H 2.12, H 2.32, H 2.39", "next_site_eV": 1.5, "neighbours_there_Å": "H 1.69, H 2.15, C 2.15, O 2.18, H 2.28, O 2.57", "guest_moves_Å": 4.2, "film's_largest_move_Å": 5.7, "lesser_sites_passed": 3}, {"top_eV": 1.92, "neighbours_at_the_top_Å": "H 1.69, C 2.07, H 2.08, H 2.27, O 2.40", "next_site_eV": 1.09, "neighbours_there_Å": "H 1.69, H 2.08, C 2.14, O 2.15, H 2.26, O 2.43", "guest_moves_Å": 1.2, "film's_largest_move_Å": 1.9}], "film's_bonds_changed_at_the_end": {"broken": {"C–H": 1}, "made": {"C–H": 1}}, "lasting_change_in_the_film_eV": 0.0}}}, "doubts": ["Some of these results are doubtful; see the notes after them."], "notes_on_the_results": {"doubts": ["The highest top in cell 1 is the highest point of a pull or a band, as no saddle converged, so it's rough.", "In cell 2 the guest leaves the film damaged, so a lower way probably exists, which may be a collective one.", "In the single step over the highest top in cell 2, one of the film's atoms moves 2.3 Å, and the guest only 0.4 Å. That may be what frees the guest, or a lower chain may avoid it.", "The highest top in cell 3 is the highest point of a pull or a band, as no saddle converged, so it's rough.", "In cell 3 the guest leaves the film damaged, so a lower way probably exists, which may be a collective one."]}, "run_times": ["further relaxations at one charge, in r²SCAN at the searches' cutoff, in our DFT code, 4 runs (145 atoms): 270 to 321 s each on one H100.", "a stretch of the search for hops, in r²SCAN at the searches' cutoff, in our DFT code, 15 runs (145 atoms): 634 to 4,248 s each on one H100.", "searches for saddles and their ends with a learned potential, and not DFT, 8 runs (145 atoms): 571 to 913 s each on one shared H100.", "bands that could complete a lower chain, in r²SCAN at the searches' cutoff, in our DFT code (145 atoms): 106 s on one H100.", "single points in r²SCAN, with the search for lower states, in our DFT code, 15 runs (144 to 145 atoms): 60 to 1,113 s each on 8 vCPUs (AMD EPYC 9755, Intel Xeon 6975P-C).", "single points in r²SCAN, then r²SCAN+rVV10, then PBEsol, with the search for lower states, in our DFT code, 11 runs (145 atoms): 185 to 387 s each on 8 vCPUs (AMD EPYC 9755, Intel Xeon 6975P-C).", "single points in HSE06, then DD-PBE0, with the search for lower states, in our DFT code, 11 runs (145 atoms): 31 to 60 s each on one H100.", "relaxations of the film with the guest taken out, in r²SCAN at the searches' cutoff, in our DFT code, 4 runs (144 atoms): 314 to 719 s each on 4 vCPUs (AMD EPYC 9755)."]}